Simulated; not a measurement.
{"property": "XPS core-level shifts at a defect", "host": "monoclinic HfO₂", "formula": "HfO2", "space_group": "P2_1/c", "defect": "F on a site of O next to La on a site of Hf", "symbol": "F_O–La_Hf(0)", "charge": 0, "series": ["Core-level shifts of F in monoclinic HfO₂", "Core-level shifts of the host's atoms around a guest on a site of O next to La on a site of Hf in monoclinic HfO₂"], "method": "Every value is calculated by DFT, and not measured, in the plane-wave PAW program VASP 6.6.1. The cell has 144 sites, on a lattice from r²SCAN in our DFT code, with one mean-value k-point, a cutoff of 410 eV and the PAW files F, Hf_sv_GW, La and O. The start is the lowest state of this charge in an earlier search of many sites, shapes and spins, in r²SCAN and HSE06. Its relaxation is in the meta-GGA r²SCAN, as a closed shell. That state's bonds, charges and core levels are used to choose at most three atoms, within 5.5 Å of the defect. On that structure, r²SCAN, the screened hybrid HSE06 and the GGA PBEsol give each one's binding energy as the difference of two total energies (ΔSCF), without and with a whole core hole. Its electron leaves the cell, the valence electrons relax, and the atoms and the other core electrons are held. The hole has no spin, and there is no spin–orbit coupling. Such an energy holds a constant of the PAW file, so only its shift is given, from a reference in the same supercell. Our own code aligns each cell with the perfect one by its far atoms' core levels, and takes out the potential of a charged defect's images, as Kumagai and Oba's point charges (Phys. Rev. B 89, 195205) in the crystal's calculated static permittivity. Bader charges are from critic2, with the smooth valence density summed in the whole density's basins, so they can differ from all-electron ones. The warm-ups start from neutral atoms' density, which in a charged cell draws a harmless warning from VASP's mixer (BRMIX).", "definitions": "A positive shift is to a higher binding energy. It's that between two peaks of one sample, with one Fermi level, in the limit of few defects. A defect that moves the Fermi level also moves all the peaks together, which isn't counted. A charged defect's own potential is counted, with no screening by free carriers or by a nearby defect of the other sign. The initial-state part is from the Kohn–Sham core level in the ground state, and the screening part is the rest, which is negative where the electrons screen the hole better than at the reference. The final state is the one that an SCF with a closed shell reached, and there are no satellites, widths or intensities. Few atoms lie beside a dilute defect, so a shift doesn't show that its peak could be seen. A small v is a vacancy.", "lab_check": "This method missed its lab check, whose mark was a mean miss of 25%. On 36 shifts of a host's atom with one or two known bonds changed, r²SCAN's mean miss was 0.63 eV, or 56% of the measured shifts' mean size (59% in HSE06 and 52% in PBEsol). Of the 34 that were measured at 0.3 eV or more, it gave 33 the right sign and 1 almost no shift, but it gave the smaller shift of Si–H in silicon the wrong sign. All are lines of O, C, Si, Ge or As, so no metal's line was checked, and none was measured at a lone defect in a bulk crystal. They are of the same bond at a surface, at an interface or in a film, where its strain, screening and charge differ. Our shift was too large in 13 of the 14 where our defect was charged (mostly O–H), and too small in 15 of the 22 where it was neutral. On 6 shifts between two forms of a guest, mostly in heavily doped or implanted samples, r²SCAN's mean miss was 2.55 eV (89%), with every sign right. Most of that miss is from two shifts in SiO₂ between forms of opposite charge, which it made about 2.5 times too large.", "known_error": "In our tests in r²SCAN, a cell about twice as large moved 35 shifts at 16 charged defects by a mean 0.02 eV (1.5% of their mean size) and at most 0.08, and 12 shifts at 6 neutral ones by a mean 0.04 eV (6%) and at most 0.15, at a deep defect in silicon. A cutoff of 600 eV with harder PAW files for the light elements moved 20 shifts by a mean 0.01 eV (0.7%). Like atoms' core levels in the perfect cells differ by up to 0.04 eV, and mostly by under 0.01, so a shift of under 0.1 eV means little. Searching 61 defects again, with three times the random moves, found a lower state at 7 of their 183 stable charges (4%).", "notes": ["La's own line isn't given, as charge that falls into its 4f shell splits that line.", "In our tests on a few gas molecules, this PAW file for Hf, with its frozen core, made Hf 4f shifts from the HfO₂ molecule's line about 0.3 eV (19%) larger than all-electron ΔSCF's in PySCF."], "lines": [{"line": "F 1s", "atom": "F2", "which": "the defect's own F", "neighbours_in_r²SCAN": "2 Hf at 2.17 Å, 1 La at 2.46 Å and 6 O at 2.62 to 2.75 Å", "Bader_charge_in_r²SCAN_e": -0.79, "against": "the line of F_O(+1) in the same crystal", "shift_eV": {"r²SCAN": -0.54, "HSE06": -0.54, "PBEsol": -0.52}, "agreement_between_methods": "The three methods agree on the sign. They span 0.02 eV, or 4% of their mean size.", "parts_in_r²SCAN_eV": {"initial_state": -0.52, "screening": -0.02}, "alignment_and_images_included_in_r²SCAN_eV": -0.11, "reference_sites_in_r²SCAN": [{"neighbours": "3 Hf at 2.15 to 2.28 Å and 6 O at 2.48 to 2.77 Å", "Bader_charge_e": -0.79}]}, {"line": "Hf 4f", "atom": "Hf4", "which": "the Hf whose bonds the defect changes most, or one of several such, which is on or near a site of its own, 2.2 Å from the nearest part of the defect", "neighbours_in_r²SCAN": "6 O at 2.05 to 2.16 Å and 1 F at 2.17 Å", "Bader_charge_in_r²SCAN_e": 2.66, "against": "the line of Hf in the perfect crystal", "shift_eV": {"r²SCAN": 0.33, "HSE06": 0.34, "PBEsol": 0.31}, "agreement_between_methods": "The three methods agree on the sign. They span 0.03 eV, or 9% of their mean size.", "parts_in_r²SCAN_eV": {"initial_state": 0.31, "screening": 0.02}, "alignment_and_images_included_in_r²SCAN_eV": 0.08, "reference_sites_in_r²SCAN": [{"neighbours": "7 O at 2.04 to 2.25 Å", "Bader_charge_e": 2.65}]}, {"line": "O 1s", "atom": "O6", "which": "the O whose bonds the defect changes most, or one of several such, which is on or near a site of its own, 2.2 Å from the nearest part of the defect", "neighbours_in_r²SCAN": "2 Hf at 1.98 to 2.09 Å and 1 La at 2.24 Å", "Bader_charge_in_r²SCAN_e": -1.29, "against": "the line of O on the same kind of site in the perfect crystal", "shift_eV": {"r²SCAN": -0.39, "HSE06": -0.41, "PBEsol": -0.37}, "shift_from_the_mean_line_of_all_its_sites_eV": {"r²SCAN": -0.64, "HSE06": -0.67, "PBEsol": -0.61}, "agreement_between_methods": "The three methods agree on the sign. They span 0.04 eV, or 10% of their mean size.", "parts_in_r²SCAN_eV": {"initial_state": -0.38, "screening": -0.01}, "alignment_and_images_included_in_r²SCAN_eV": 0.08, "reference_sites_in_r²SCAN": [{"share": 0.5, "neighbours": "4 Hf at 2.14 to 2.25 Å", "Bader_charge_e": -1.35, "shift_from_the_mean_eV": 0.24}, {"is_this_atom's": true, "share": 0.5, "neighbours": "3 Hf at 2.04 to 2.14 Å", "Bader_charge_e": -1.29, "shift_from_the_mean_eV": -0.24}]}], "structure_in_r²SCAN": {"shape": "One La lies on a 7-fold site of Hf, with 6 O at 2.23 to 2.43 Å and 1 F at 2.46 Å. One F lies on a 3-fold site of O, with 2 Hf at 2.17 Å, 1 La at 2.46 Å and 6 O at 2.62 to 2.75 Å. Those two atoms are 2.46 Å apart. The site of O that holds F is of kind 2 of 2, which has 3 Hf at 2.04 to 2.14 Å in the perfect crystal.", "largest_force_eV_per_Å": 0.03, "triplet_above_the_closed_shell_at_this_structure_and_k_point_eV": 4.73, "nearest_and_most_shifted_atoms": {"columns": "atom, x, y and z (Å from the defect's middle), Bader charge (e), and initial-state shift (eV; F 1s, Hf 4f and O 1s) from its own site in the perfect crystal, or for one of the defect's own atoms from its reference", "rows": ["La1 -0.404 0.403 -1.088 +2.15 –", "F2 0.404 -0.403 1.088 -0.79 -0.52", "Hf3 2.193 0.809 1.234 +2.64 +0.12", "Hf4 -0.985 -1.958 1.679 +2.66 +0.31", "O5 1.512 1.438 -0.588 -1.29 -0.20", "O6 0.733 -1.423 -1.731 -1.29 -0.38", "O7 -1.252 1.917 -2.567 -1.34 -0.17", "O8 -1.664 1.958 0.264 -1.34 -0.13", "O9 -1.673 -0.827 -2.750 -1.35 -0.25", "O10 -2.053 -0.913 0.114 -1.35 -0.12", "O11 -0.169 -1.220 3.513 -1.30 +0.03", "O12 0.814 -2.926 1.870 -1.30 +0.07", "O13 0.820 2.174 1.910 -1.30 +0.08", "O14 2.673 -0.730 2.607 -1.35 +0.09", "O15 3.088 -0.823 -0.005 -1.36 +0.03", "O16 -2.487 -0.745 2.645 -1.35 +0.00", "Hf17 2.466 -2.332 -1.453 +2.63 -0.17", "O18 3.184 1.790 2.826 -1.34 +0.21", "O19 -1.977 -3.407 2.822 -1.34 +0.32", "O20 -3.526 2.198 -3.332 -1.29 -0.20"]}, "references": {"F_O(+1)": "One F lies on a 3-fold site of O, with 3 Hf at 2.15 to 2.28 Å and 6 O at 2.48 to 2.77 Å. The site of O that holds F is of kind 2 of 2, which has 3 Hf at 2.04 to 2.14 Å in the perfect crystal."}, "primitive_cell_Å": ["5.1136 0.0000 -0.0068", "0.0000 5.1816 0.0000", "-0.8647 0.0000 5.2237"], "supercell_matrix": [[-1, 2, -1], [1, 2, 1], [2, -1, -1]], "nearest_image_Å": 12.4}, "run_times": ["r²SCAN relaxation in VASP, with core levels and a triplet's single point (144 atoms): 1,185 s on 16 vCPUs (AMD EPYC).", "r²SCAN relaxation of the perfect cell in VASP, with core levels and Bader charges (144 atoms): 341 s on 16 vCPUs (AMD EPYC).", "r²SCAN relaxation in VASP, with core levels, a triplet's single point and Bader charges (144 atoms): 707 s on 16 vCPUs (AMD EPYC).", "r²SCAN single point in VASP, and its Bader charges in critic2, 3 runs (144 atoms): 274 to 423 s each on 16 vCPUs (AMD EPYC).", "r²SCAN single points without a core hole and with each, in VASP, from a semilocal warm-up, 4 runs (144 atoms): 580 to 1,844 s each on 16 vCPUs (AMD EPYC, Intel Xeon).", "HSE06 single point without a core hole, in VASP, from a semilocal warm-up, 3 runs (144 atoms): 1,096 to 2,073 s each on 16 vCPUs (AMD EPYC, Intel Xeon).", "HSE06 single point with a core hole, in VASP, from a semilocal warm-up, 7 runs (144 atoms): 1,254 to 2,862 s each on 16 vCPUs (AMD EPYC, Intel Xeon).", "PBEsol single points without a core hole and with each, in VASP, from a semilocal warm-up, 4 runs (144 atoms): 345 to 575 s each on 16 vCPUs (AMD EPYC, Intel Xeon).", "PBEsol single point without a core hole, in VASP, from a semilocal warm-up (144 atoms): 222 s on 16 vCPUs (AMD EPYC)."]}